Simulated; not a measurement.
{"formula": "LaW4O12", "space_group": "Im-3m", "property": "band gap", "method": {"name": "HSE06, without phonons or spin–orbit coupling", "program": "dft", "known_error": "In our tests HSE06 closed several narrow gaps, of up to 0.3 eV, and an optical one of 0.75 eV. A zero can also be false where the real crystal has a lower symmetry."}, "notes": ["The calculation keeps the crystal's symmetry, so it could miss a gap that needs orbitals or charges to order, or atoms to pair.", "The remaining notes are on the crystal's structure and ground state.", "r²SCAN+U can choose the wrong magnetic order, or give one to a crystal that really has none."], "caution": "Some of these results are doubtful; see the notes after them.", "values": {"band_gap_eV": 0.0}, "structure": {"cell": {"a": 7.715}, "sites": [["La", "2a", 0, 0, 0], ["W", "8c", 0.25, 0.25, 0.25], ["O", "24h", 0, 0.2444, 0.2444]], "relaxed_in": "r²SCAN+U (U = 3 eV on W)", "starting_structure": "a calculated one from the Alexandria database"}, "ground_state": {"method": "r²SCAN+U", "program": "dft", "energy_above_hull_meV_per_atom": 32, "band_gap_eV": 0.0, "band_gap_with_spin_orbit_eV": 0.0, "magnetic_order": "ferromagnetic", "kind_of_order_is_decided_in_this_method": false}, "notes_on_the_results": {"notes": ["Those differ slightly, which adds to the error of any difference between the runs, and can by itself fail a check.", "HSE06 loses the moments that r²SCAN+U has, so its result is for a state without any.", "The remaining notes are on the crystal's structure and ground state.", "The magnetic order is undecided, since the lowest states are too close to rank with confidence.", "The crystal comes out as a metal with its U, which suits insulators: a U favours moments, and an order of charges or orbitals that would open a gap can be missed."]}, "run_times": {"this_property": ["HSE06 single point with band energies, 2 runs (17 atoms, 4×4×4 k-mesh, bands at 3 k-points, spin-polarised): 61 to 62 s each on 16 vCPUs (Intel Xeon).", "PBEsol+U single point, 4 runs (17 atoms, 3×3×3 k-mesh, spin-polarised): 6 to 23 s each on 4 vCPUs (AMD EPYC), summing to 46 s.", "PBEsol+U search for the lowest filling of the orbitals (17 atoms, 3×3×3 k-mesh, spin-polarised, light settings): 81 s on 4 vCPUs (AMD EPYC).", "PBEsol+U single point (17 atoms, 3×3×3 k-mesh, spin-polarised): 14 s on 4 vCPUs (AMD EPYC).", "Together these used 42 vCPU-minutes."]}}